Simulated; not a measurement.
{"material": "amorphous Al₀.₉Si₀.₁O₁.₅₅ on Si", "family": "amorphous insulators on silicon, germanium and other cubic channels", "design": {"channel": "Si", "host": "Al", "guest": "Si", "share": 0.1, "nitrogen": 0}, "what": "one cell of amorphous Al₀.₉Si₀.₁O₁.₅₅", "formula": "Al44O76Si5", "method": "Quenched from the melt with the learned potential PET-MAD, which also gave the vibrations, and relaxed with its cell in r²SCAN (our DFT code). The gap with vibrations is from one snapshot, so its difference from the gap at rest is noisy. A gap is at Γ. It passes over one filled level for every 20 anions, and up to as many empty ones that are spread over fewer than ten atoms. Our DFT code is version 0.2.0, and VASP is version 6.6.1, in our patched build r10. PET-MAD gives forces in two ways, as the gradient of its energy and by a quicker direct prediction, which needn't agree with it. This cell was quenched with the gradient, and the glasses in the method's own check against measurements with the direct forces. The optical permittivity is from r²SCAN in VASP.", "check_against_measurements": {"summary": "This method failed its check, against internal photoemission from one group on 12 channels and photoemission from seven groups on silicon. Between channels, a change in the insulator's conduction edge over the channel's valence edge was 0.68 eV off (root mean square), where 0.5 was allowed and predicting no change gives 0.70. A change of insulator was 0.69 eV off for electrons, against 0.64, and 0.87 for holes, against 0.92. Without silica, both were about twice as far off as predicting no change. Against internal photoemission, the conduction edges of insulators other than silica lay 0.5 eV too low on silicon, on average, and 0.5 eV too high on germanium. Barriers for holes were 0.7 eV too high on average, and Al₂O₃'s and HfO₂'s on silicon 0.9 to 2.3 eV too high. Nine of the alloy channels weren't compared, SiGe among them. The channel's gap, which the barrier for electrons subtracts, is unchecked, as are the density, the permittivity and the bonds.", "properties": {}}, "caveats": ["By our own rule, a cell is partly crystallised if its cations' strongest Bragg peak is over half a perfect crystal's. Glassy ones have 0.15 to 0.4 of it, and some lie between.", "The hybrid's gaps of these glasses can miss those of real films by about 2 eV either way. Silica's is 9.9 eV against a measured 8.9 (Afanas'ev and Stesmans, 2000)."], "quench_ps": 13.8, "partly_crystallised": false, "density_g_cm3": 2.668, "optical_permittivity_zz": 2.455, "gap_ev": {"r2scan": 4.588, "hse06": 5.644, "dielectric_dependent_pbe0": 7.986, "dielectric_dependent_pbe0_with_vibrations": 7.636}, "cations": {"Al": {"anions_around": 4.432, "median_bond_angstrom": 1.804}, "Si": {"anions_around": 4.0, "median_bond_angstrom": 1.631}}, "largest_force_left_ev_angstrom": 0.034, "structure_from_learned_potential": {"lattice_angstrom": [[11.651, 0.0, 0.0], [0.0, 11.651, 0.0], [0.0, 0.0, 11.651]], "sites_fractional": [["Al", 0.1617, 0.4565, 0.9422], ["O", 0.6353, 0.7521, 0.6749], ["O", 0.5681, 0.0358, 0.9899], ["O", 0.8139, 0.1001, 0.9703], ["Al", 0.102, 0.0216, 0.8062], ["Al", 0.0259, 0.2986, 0.8488], ["O", 0.7762, 0.8675, 0.513], ["Al", 0.609, 0.8928, 0.9716], ["Al", 0.3144, 0.5999, 0.7101], ["Al", 0.8535, 0.1269, 0.3887], ["Al", 0.3159, 0.4545, 0.4802], ["O", 0.6144, 0.5223, 0.6259], ["O", 0.6588, 0.2951, 0.5736], ["O", 0.9837, 0.6408, 0.3914], ["O", 0.1192, 0.2909, 0.5379], ["Al", 0.7143, 0.8967, 0.2221], ["Al", 0.446, 0.0719, 0.0812], ["O", 0.0096, 0.5078, 0.5656], ["Al", 0.8639, 0.9606, 0.9269], ["Al", 0.1038, 0.4177, 0.648], ["O", 0.0044, 0.7062, 0.1487], ["Al", 0.1689, 0.2513, 0.3942], ["O", 0.051, 0.1442, 0.1036], ["O", 0.2093, 0.7858, 0.0349], ["O", 0.1398, 0.9345, 0.1736], ["O", 0.6293, 0.9218, 0.3418], ["O", 0.2436, 0.4884, 0.6194], ["Si", 0.6742, 0.947, 0.4691], ["O", 0.4417, 0.5633, 0.7977], ["O", 0.1534, 0.8898, 0.7478], ["O", 0.1193, 0.4133, 0.8032], ["O", 0.2742, 0.5491, 0.9608], ["O", 0.8217, 0.4516, 0.3884], ["Al", 0.0395, 0.2967, 0.1397], ["O", 0.1235, 0.3255, 0.009], ["O", 0.8278, 0.813, 0.2583], ["O", 0.7609, 0.2297, 0.3353], ["O", 0.033, 0.775, 0.914], ["O", 0.8907, 0.2775, 0.1448], ["Al", 0.0021, 0.8205, 0.7701], ["Al", 0.2524, 0.9325, 0.0665], ["O", 0.5413, 0.8012, 0.8772], ["O", 0.6084, 0.3559, 0.7894], ["Al", 0.8884, 0.5463, 0.4725], ["Al", 0.5817, 0.4994, 0.7693], ["Al", 0.3768, 0.5281, 0.0716], ["Si", 0.6311, 0.2471, 0.7048], ["Al", 0.8117, 0.3797, 0.0664], ["Al", 0.501, 0.8199, 0.626], ["Al", 0.2725, 0.8411, 0.6664], ["O", 0.6473, 0.6078, 0.8615], ["O", 0.6023, 0.5653, 0.4196], ["O", 0.1015, 0.1676, 0.8602], ["O", 0.175, 0.7035, 0.53], ["O", 0.8002, 0.644, 0.5441], ["O", 0.4397, 0.3829, 0.5512], ["Al", 0.6473, 0.6505, 0.5518], ["O", 0.8626, 0.5229, 0.0676], ["O", 0.9389, 0.1671, 0.5008], ["Al", 0.9076, 0.082, 0.1297], ["Al", 0.6729, 0.1234, 0.0648], ["O", 0.7304, 0.0762, 0.4673], ["O", 0.9847, 0.2927, 0.698], ["O", 0.1637, 0.9908, 0.9509], ["O", 0.2047, 0.6698, 0.7834], ["Al", 0.9553, 0.7555, 0.2931], ["Al", 0.5809, 0.4271, 0.5082], ["O", 0.5724, 0.9496, 0.5657], ["Al", 0.0554, 0.8385, 0.0558], ["Al", 0.8439, 0.7764, 0.605], ["O", 0.299, 0.498, 0.1909], ["O", 0.7451, 0.1843, 0.7544], ["O", 0.3815, 0.5781, 0.4342], ["O", 0.5391, 0.1855, 0.1337], ["Si", 0.022, 0.2038, 0.5992], ["O", 0.3058, 0.308, 0.4079], ["Al", 0.0812, 0.9961, 0.2984], ["O", 0.3988, 0.9337, 0.6737], ["Al", 0.4045, 0.2443, 0.5003], ["Al", 0.1778, 0.4543, 0.2538], ["O", 0.9893, 0.8164, 0.6107], ["Si", 0.489, 0.6498, 0.3942], ["Si", 0.9868, 0.5733, 0.0939], ["O", 0.158, 0.0962, 0.397], ["O", 0.9442, 0.0639, 0.2835], ["Al", 0.468, 0.0582, 0.6084], ["O", 0.3019, 0.1068, 0.0607], ["Al", 0.7853, 0.227, 0.8869], ["Al", 0.7264, 0.3754, 0.3091], ["O", 0.4015, 0.9176, 0.1112], ["Al", 0.0968, 0.8249, 0.5058], ["O", 0.5258, 0.1588, 0.7024], ["Al", 0.1615, 0.1392, 0.0011], ["O", 0.6916, 0.2709, 0.0024], ["O", 0.376, 0.7279, 0.6543], ["O", 0.0968, 0.0931, 0.646], ["O", 0.5928, 0.3455, 0.3786], ["Al", 0.1057, 0.5894, 0.4759], ["O", 0.0653, 0.5702, 0.9773], ["O", 0.8504, 0.7551, 0.7555], ["Al", 0.6445, 0.2086, 0.441], ["O", 0.4522, 0.6646, 0.0459], ["O", 0.6894, 0.4007, 0.1653], ["O", 0.5322, 0.7428, 0.4925], ["O", 0.0483, 0.4782, 0.1771], ["Al", 0.168, 0.685, 0.9268], ["O", 0.1794, 0.4862, 0.3997], ["O", 0.2159, 0.9133, 0.5355], ["O", 0.4735, 0.7123, 0.2742], ["Al", 0.4772, 0.7811, 0.1457], ["O", 0.7433, 0.8724, 0.907], ["O", 0.7522, 0.0391, 0.1637], ["Al", 0.5726, 0.3328, 0.093], ["O", 0.9383, 0.9403, 0.058], ["O", 0.6162, 0.8394, 0.1146], ["O", 0.1291, 0.3045, 0.2623], ["O", 0.4744, 0.4222, 0.0375], ["Al", 0.5046, 0.6587, 0.9033], ["O", 0.0444, 0.8629, 0.3682], ["Al", 0.7058, 0.7475, 0.8116], ["Al", 0.206, 0.0591, 0.5415], ["O", 0.3283, 0.1344, 0.5758], ["O", 0.8921, 0.3274, 0.917], ["O", 0.9572, 0.9676, 0.8105], ["O", 0.5097, 0.1441, 0.4687]]}, "structure_after_r2scan": {"lattice_angstrom": [[11.696, -0.077, -0.115], [-0.077, 11.635, -0.059], [-0.115, -0.059, 11.636]], "sites_fractional": [["Al", 0.162, 0.4584, 0.9425], ["O", 0.6367, 0.7561, 0.6785], ["O", 0.5673, 0.0329, 0.9873], ["O", 0.8113, 0.0953, 0.9656], ["Al", 0.1009, 0.0196, 0.8067], ["Al", 0.0304, 0.2953, 0.8541], ["O", 0.7766, 0.8737, 0.518], ["Al", 0.605, 0.8892, 0.9679], ["Al", 0.3109, 0.6036, 0.7123], ["Al", 0.8513, 0.1278, 0.3864], ["Al", 0.3149, 0.456, 0.4824], ["O", 0.6149, 0.5263, 0.6268], ["O", 0.6588, 0.3003, 0.5716], ["O", 0.982, 0.6419, 0.3921], ["O", 0.1165, 0.2915, 0.5408], ["Al", 0.7159, 0.8963, 0.2211], ["Al", 0.4492, 0.0682, 0.0806], ["O", 0.0092, 0.5084, 0.5661], ["Al", 0.8622, 0.9561, 0.9237], ["Al", 0.1039, 0.4186, 0.6496], ["O", 0.0039, 0.7051, 0.1492], ["Al", 0.1642, 0.2532, 0.396], ["O", 0.0518, 0.1437, 0.1036], ["O", 0.2125, 0.7852, 0.0395], ["O", 0.1426, 0.9371, 0.1774], ["O", 0.6319, 0.92, 0.3406], ["O", 0.2432, 0.4893, 0.6199], ["Si", 0.6743, 0.9491, 0.4695], ["O", 0.4399, 0.5641, 0.7969], ["O", 0.159, 0.8912, 0.7507], ["O", 0.1206, 0.4119, 0.8032], ["O", 0.276, 0.5494, 0.964], ["O", 0.8186, 0.455, 0.3893], ["Al", 0.0389, 0.2962, 0.1372], ["O", 0.1174, 0.3288, 0.0067], ["O", 0.8266, 0.8111, 0.259], ["O", 0.7602, 0.2322, 0.3353], ["O", 0.036, 0.7737, 0.9134], ["O", 0.8905, 0.2698, 0.1427], ["Al", 0.0086, 0.8163, 0.7694], ["Al", 0.257, 0.9305, 0.0746], ["O", 0.5175, 0.8072, 0.8804], ["O", 0.61, 0.361, 0.7882], ["Al", 0.8871, 0.55, 0.474], ["Al", 0.5784, 0.503, 0.7686], ["Al", 0.3798, 0.524, 0.0734], ["Si", 0.6313, 0.2527, 0.7022], ["Al", 0.8137, 0.3748, 0.0649], ["Al", 0.5018, 0.8231, 0.6305], ["Al", 0.276, 0.8488, 0.6662], ["O", 0.6444, 0.6141, 0.8627], ["O", 0.5992, 0.5684, 0.4203], ["O", 0.1067, 0.1629, 0.8642], ["O", 0.1754, 0.7035, 0.5278], ["O", 0.799, 0.6481, 0.5434], ["O", 0.4411, 0.3858, 0.5498], ["Al", 0.6467, 0.6543, 0.5532], ["O", 0.8652, 0.5179, 0.0658], ["O", 0.9383, 0.1639, 0.501], ["Al", 0.9068, 0.0842, 0.1285], ["Al", 0.6736, 0.121, 0.0614], ["O", 0.7283, 0.0798, 0.4656], ["O", 0.9842, 0.286, 0.7027], ["O", 0.1518, 0.98, 0.9604], ["O", 0.2, 0.6651, 0.7868], ["Al", 0.9548, 0.7541, 0.2898], ["Al", 0.5811, 0.4303, 0.5065], ["O", 0.5729, 0.9524, 0.5643], ["Al", 0.0612, 0.8505, 0.0487], ["Al", 0.8477, 0.7803, 0.6034], ["O", 0.3019, 0.4911, 0.1909], ["O", 0.7428, 0.1864, 0.7503], ["O", 0.3787, 0.5796, 0.4342], ["O", 0.5424, 0.1837, 0.1313], ["Si", 0.0215, 0.2017, 0.6012], ["O", 0.3017, 0.3091, 0.4107], ["Al", 0.0787, 0.9967, 0.2994], ["O", 0.4025, 0.9389, 0.6724], ["Al", 0.4042, 0.246, 0.4994], ["Al", 0.1801, 0.4525, 0.2533], ["O", 0.9933, 0.8165, 0.6098], ["Si", 0.4862, 0.6516, 0.3959], ["Si", 0.9886, 0.5727, 0.0942], ["O", 0.1545, 0.098, 0.3987], ["O", 0.9428, 0.0647, 0.2829], ["Al", 0.4694, 0.0608, 0.6037], ["O", 0.3039, 0.098, 0.0582], ["Al", 0.7867, 0.223, 0.8843], ["Al", 0.7248, 0.3765, 0.308], ["O", 0.406, 0.9174, 0.1181], ["Al", 0.0979, 0.8238, 0.5037], ["O", 0.5242, 0.1658, 0.6973], ["Al", 0.1613, 0.129, 0.0055], ["O", 0.6925, 0.2677, 0.9982], ["O", 0.3737, 0.7326, 0.6598], ["O", 0.098, 0.0922, 0.6468], ["O", 0.5922, 0.3477, 0.376], ["Al", 0.1045, 0.588, 0.4748], ["O", 0.0665, 0.5701, 0.9787], ["O", 0.8567, 0.7512, 0.7532], ["Al", 0.6436, 0.2112, 0.4387], ["O", 0.4572, 0.6597, 0.0496], ["O", 0.6928, 0.3981, 0.1625], ["O", 0.5296, 0.7441, 0.4971], ["O", 0.0497, 0.477, 0.1774], ["Al", 0.1686, 0.6846, 0.9306], ["O", 0.1778, 0.4856, 0.3995], ["O", 0.2156, 0.9152, 0.5361], ["O", 0.472, 0.7148, 0.2766], ["Al", 0.4803, 0.7799, 0.1468], ["O", 0.7387, 0.8667, 0.9032], ["O", 0.7525, 0.0387, 0.1618], ["Al", 0.5751, 0.3301, 0.089], ["O", 0.9362, 0.9405, 0.0564], ["O", 0.618, 0.8376, 0.1118], ["O", 0.1283, 0.3032, 0.2616], ["O", 0.4753, 0.4185, 0.0368], ["Al", 0.501, 0.6623, 0.9042], ["O", 0.0431, 0.8633, 0.3674], ["Al", 0.7167, 0.7415, 0.8085], ["Al", 0.2049, 0.0611, 0.5418], ["O", 0.3295, 0.1354, 0.5731], ["O", 0.8946, 0.3222, 0.9178], ["O", 0.9574, 0.9627, 0.8094], ["O", 0.5083, 0.1469, 0.4647]]}, "run_times": ["r²SCAN and HSE06 on the channel's crystal in our DFT code (8 atoms): 26 s on 16 vCPUs (Intel Xeon).", "melt and quench of the insulator on the channel with PET-MAD, 10 runs (239 atoms): 725 to 1,711 s each on 16 vCPUs (AMD EPYC, Intel Xeon).", "r²SCAN relaxation of the stack in our DFT code, 10 runs (239 atoms): 59 to 265 s each on 16 vCPUs (AMD EPYC, Intel Xeon).", "melt, quench and vibrations of the glass with PET-MAD, on its energy's gradient, 6 runs (125 atoms): 4,463 to 4,611 s each on 4 vCPUs (AMD EPYC).", "r²SCAN relaxation of the glass in our DFT code, 6 runs (125 atoms): 143 to 1,448 s each on 16 vCPUs (AMD EPYC, Intel Xeon).", "levels of the glass in our DFT code, once with HSE06 and twice with dielectric-dependent PBE0, 6 runs (125 atoms): 157 to 767 s each on 16 vCPUs (AMD EPYC, Intel Xeon)."]}